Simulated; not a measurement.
{"formula": "Ba2SrAs4", "space_group": "Fdd2", "property": "band gap under pressure", "method": {"name": "r²SCAN+rVV10, from cells of slightly less and more volume with the shape and atoms relaxed, at 0 K", "program": "dft", "known_error": "In our tests of r²SCAN on nine mostly stiff crystals without moments, the gap's dE/d ln V was on average 1.0 eV from the measured one and its dE/dP 7 meV per GPa, though a soft crystal's error per GPa can be many times that."}, "caution": "The crystal's structure or ground state is in some doubt; see the notes after the results.", "values": {"gap_slope_with_pressure_meV_per_GPa": -42.1, "gap_slope_with_log_volume_eV": 1.61, "least_direct_gap_slope_with_log_volume_eV": 1.61, "hydrostatic_bulk_modulus_GPa": 38.3}, "structure": {"cell": {"a": 15.409, "b": 18.753, "c": 6.078}, "sites": [["Ba", "16b", -0.0008, 0.168, 0], ["Sr", "8a", 0, 0, 0.5172], ["As", "16b", 0.0819, 0, 0.0145], ["As", "16b", 0.0943, 0.3287, 0.9967]], "relaxed_in": "r²SCAN+rVV10", "starting_structure": "a calculated one, made by putting other elements into a structure from the Materials Project or the Crystallography Open Database and relaxing it with the learned potential PET-OMat"}, "ground_state": {"method": "r²SCAN+rVV10", "program": "dft", "energy_above_hull_meV_per_atom": 7, "band_gap_eV": 0.79, "magnetic_order": "none"}, "notes_on_the_results": {"notes": ["With 2% less and more volume (steps of 0.02 in ln V), and the shape and atoms relaxed, the pressure changes by +0.80 and −0.73 GPa, which is a bulk modulus of 38.3 GPa. Each 1% of volume changes a by 0.30%, b by 0.42% and c by 0.28%.", "The r²SCAN+rVV10 gap changes by −35 meV when squeezed and by +30 meV when stretched, so dE/d ln V is 1.61 eV and dE/dP is −42.1 meV per GPa.", "The gap stays direct, so the least direct gap has nearly the same slope.", "The remaining notes are on the crystal's structure and ground state.", "At its size, the gap in r²SCAN+rVV10 is typically 20 to 40% too narrow, by our tests, and can be under half the real one."]}, "run_times": {"this_property": ["r²SCAN+rVV10 relaxation in a fixed cell, 6 runs (14 atoms, 96 k-points): from 15 s (1 step) to 37 s (5 steps) on 16 vCPUs, summing to 2.9 min.", "r²SCAN+rVV10 single point with band energies, 3 runs (14 atoms, 48 k-points, bands at 23 k-points): 11 to 13 s each on 16 vCPUs (AMD EPYC), summing to 37 s.", "Together these used 55 vCPU-minutes."]}}